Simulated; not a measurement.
{"material": "amorphous As₁₉Sb₁₂Si₉Se₄₁.₄Te₁₈.₆", "family": "chalcogenide glasses", "design": {"Ge": 0, "As": 19, "Sb": 12, "Si": 9, "Ga": 0, "chalcogens": {"Se": 69, "Te": 31}}, "nominal_atomic_percent": {"As": 19, "Sb": 12, "Si": 9, "Se": 41.4, "Te": 18.6}, "method": "One small cell of this glass, which a learned potential quenched from the melt. r²SCAN-D3 in the DFT code relaxed the atoms without spin, in a cell whose volume the potential had set, and HSE06 was run on the result. A gap lies between a cell's highest filled and lowest empty levels at Γ. The gap without tail states leaves about four orbitals per hundred atoms out of each band. The formation energy is from the elements' crystals, with no correction. The quench is many orders of magnitude faster than any real melt's, and the glass has no hydrogen or pores, so a deposited film may be denser or lighter. This composition may crystallise or unmix when it is really melted. In tests r²SCAN-D3 lowered the potential's resting cells by 20 to 75 meV/atom, so the potential's structures are approximate. No glass with Sb and without Ge was compared with measurements. In such selenides this potential has given Sb four Se at 2.72 Å, where measured Ge–Ga–Sb–Se glasses have three at 2.58 Å, so this network may be its artefact.", "check_against_measurements": "None of these values has been checked against measurements.", "atoms_in_the_cell": {"As": 15, "Sb": 9, "Se": 33, "Si": 7, "Te": 15}, "shows_crystalline_order": false, "formation_energy_ev_per_atom": -0.111, "r2scan_gap_ev": 0.955, "r2scan_gap_without_tail_states_ev": 1.457, "hse06_gap_ev": 1.322, "hse06_gap_without_tail_states_ev": 1.88, "relaxation": {"converged": true, "steps": 20, "energy_change_ev": -1.624, "largest_force_left_ev_per_angstrom": 0.058}, "structure_from_the_learned_potential": {"cubic_cell_side_angstrom": 13.67, "positions_angstrom": {"As": [[1.617, 9.233, 4.326], [1.992, 11.856, 1.124], [8.572, 13.347, 6.082], [5.163, 10.137, 13.368], [10.919, 12.863, 6.707], [11.128, 4.974, 7.669], [5.103, 2.454, 7.794], [11.003, 1.452, 7.766], [9.843, 9.09, 12.934], [9.007, 0.04, 0.9], [1.622, 3.873, 8.253], [11.485, 7.445, 7.748], [11.442, 2.325, 4.611], [11.221, 2.788, 2.145], [1.454, 11.511, 5.292]], "Sb": [[3.438, 1.724, 5.746], [10.828, 10.374, 9.398], [3.891, 7.659, 7.469], [6.167, 4.917, 7.308], [8.506, 8.352, 4.037], [0.609, 4.855, 3.294], [8.85, 4.276, 13.051], [0.6, 5.316, 13.096], [4.057, 11.234, 6.033]], "Se": [[0.392, 10.55, 7.255], [4.984, 6.978, 1.329], [3.569, 3.177, 9.486], [4.093, 1.685, 13.363], [7.58, 11.925, 7.774], [0.068, 2.915, 4.981], [12.239, 8.255, 9.907], [0.369, 11.932, 10.728], [10.261, 11.141, 11.815], [3.05, 5.243, 12.231], [5.465, 6.677, 9.226], [5.132, 12.059, 11.903], [9.819, 10.287, 1.377], [9.961, 9.994, 5.449], [6.439, 4.832, 12.258], [8.619, 1.686, 7.441], [3.551, 8.948, 12.039], [1.976, 0.163, 2.533], [9.78, 5.834, 5.786], [5.081, 13.458, 5.258], [4.145, 5.66, 5.846], [10.097, 5.769, 11.307], [0.95, 3.411, 1.152], [7.771, 0.803, 12.6], [7.641, 10.077, 2.268], [0.461, 1.864, 11.536], [8.781, 8.744, 8.857], [11.01, 0.468, 10.009], [6.631, 8.774, 5.817], [0.612, 0.55, 8.001], [8.578, 6.215, 1.097], [5.685, 13.118, 1.87], [1.332, 7.347, 0.896]], "Si": [[8.259, 9.894, 6.96], [3.305, 7.153, 13.433], [5.718, 0.068, 13.34], [1.272, 12.127, 8.639], [13.301, 0.329, 10.078], [4.006, 1.029, 1.896], [6.717, 6.682, 13.538]], "Te": [[3.345, 10.134, 2.58], [12.908, 9.127, 3.26], [1.533, 6.541, 8.739], [3.772, 11.924, 8.739], [4.45, 2.995, 3.436], [13.308, 3.796, 10.04], [11.495, 0.584, 0.384], [7.873, 4.445, 4.844], [9.124, 4.479, 9.341], [11.647, 5.495, 2.522], [8.657, 2.259, 2.359], [7.175, 8.786, 12.15], [13.106, 11.142, 1.394], [0.033, 6.882, 6.397], [11.84, 13.413, 4.353]]}}, "structure_relaxed_by_dft": {"cubic_cell_side_angstrom": 13.67, "positions_angstrom": {"As": [[1.834, 9.321, 4.588], [2.1, 11.793, 1.2], [8.56, 13.481, 6.098], [5.395, 10.09, 13.395], [10.935, 12.957, 6.59], [10.624, 4.842, 7.679], [5.172, 2.628, 7.686], [11.054, 1.379, 7.88], [9.579, 8.898, 12.898], [9.315, 0.246, 0.959], [1.704, 3.778, 8.312], [11.203, 7.304, 7.466], [11.823, 2.612, 4.474], [11.66, 2.978, 2.022], [1.544, 11.558, 5.565]], "Sb": [[3.503, 1.617, 5.815], [10.587, 10.267, 9.246], [3.544, 7.843, 7.729], [5.918, 5.151, 7.081], [8.664, 8.188, 4.079], [0.994, 4.986, 3.093], [8.934, 4.216, 13.048], [0.391, 5.526, 13.118], [4.132, 11.283, 6.355]], "Se": [[0.48, 10.414, 7.439], [4.766, 6.931, 1.093], [3.623, 3.071, 9.476], [4.226, 1.467, 13.37], [7.618, 11.903, 7.749], [0.56, 2.918, 4.601], [12.103, 8.162, 9.552], [0.266, 11.738, 10.873], [10.059, 10.908, 11.692], [2.659, 5.775, 11.719], [5.161, 7.004, 9.359], [6.063, 11.944, 12.036], [9.409, 10.367, 1.178], [9.907, 10.108, 5.383], [6.406, 4.479, 12.424], [8.656, 1.628, 7.69], [3.509, 9.371, 12.085], [2.115, 0.158, 2.561], [9.472, 5.403, 5.589], [5.181, 13.402, 5.32], [3.79, 6.002, 5.85], [9.744, 6.065, 11.248], [1.26, 3.574, 0.919], [8.0, 1.002, 12.659], [7.478, 9.787, 2.372], [0.765, 1.577, 11.593], [8.571, 8.679, 8.7], [11.006, 0.467, 10.182], [6.627, 8.652, 5.648], [0.448, 0.376, 8.134], [8.465, 6.209, 1.11], [5.966, 13.21, 2.006], [1.267, 7.608, 0.82]], "Si": [[8.147, 9.901, 6.821], [3.113, 7.425, 13.213], [6.063, 0.081, 13.457], [1.279, 11.998, 8.833], [13.246, 0.17, 10.258], [4.148, 0.977, 1.936], [6.602, 6.44, 13.52]], "Te": [[3.41, 10.08, 2.664], [13.165, 9.095, 3.525], [1.17, 6.416, 8.789], [3.762, 12.061, 9.021], [4.387, 3.035, 3.489], [13.583, 3.577, 10.304], [11.671, 0.382, 0.054], [7.31, 4.096, 4.834], [8.638, 4.684, 9.419], [11.961, 5.642, 2.474], [9.083, 2.616, 2.266], [7.055, 8.486, 11.977], [13.232, 11.264, 1.716], [13.5, 6.513, 6.355], [11.834, 0.007, 4.233]]}}, "run_times": ["a learned potential's quench at 0.5 K/ps in LAMMPS, 4 melts to a run, 4 runs (399 to 401 atoms): 4,004 to 7,895 s each on 4 vCPUs (AMD EPYC, Intel Xeon).", "a learned potential's quench of 6 small cells in LAMMPS (79 atoms): 246 s on 4 vCPUs (AMD EPYC).", "r²SCAN-D3 relaxation, 6 runs (78 to 82 atoms): 124 to 296 s each on 16 vCPUs (AMD EPYC).", "r²SCAN-D3 single point, 6 runs (78 to 82 atoms): 8 to 16 s each on 16 vCPUs (AMD EPYC).", "HSE06 single point, 6 runs (78 to 82 atoms): 30 to 124 s each on 16 vCPUs (AMD EPYC, Intel Xeon)."]}